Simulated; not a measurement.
{"formula": "SnGeO4", "space_group": "Cmmm", "property": "infrared spectrum", "method": {"name": "r²SCAN, from the harmonic vibrations at Γ and the Born charges", "program": "dft", "known_error": "In our tests of r²SCAN on 200 measured infrared and Raman lines of 41 crystals, half of the frequencies were within 1.6% and nine in ten within 7%, soft ones worst, but no intensity was compared with a measurement."}, "notes": ["By symmetry, the optical modes are 2Ag + 2B1g + B2g + B3g, seen in Raman spectra alone; and 3B1u + 3B2u + 3B3u, seen in infrared spectra alone.", "The lines are at their harmonic, transverse frequencies. Stability away from Γ wasn't calculated. Intensities are areas, averaged over directions and for a mole of the formula as it's written. A relative one has the largest as 100, and is null where symmetry forbids the line. Brackets give the direction of the field that is absorbed. Only the main shares of the kinetic energy are given. A line with no motion named may still stretch bonds.", "The values leave out spin–orbit coupling.", "The remaining notes are on the crystal's structure and ground state.", "The gap of an oxide of Zn, Cd, In or tetravalent Sn in r²SCAN is often half the real one."], "values": {"infrared_active_lines": 9, "strongest_line_cm-1": 418, "its_intensity_km_per_mol": 1506, "total_intensity_km_per_mol": 4809, "highest_polar_longitudinal_frequency_cm-1": 821, "lines": [{"frequency_cm-1": 133, "symmetry": "B1g", "relative_intensity": null, "raman_active": true, "kinetic_energy": "O 100%"}, {"frequency_cm-1": 172, "symmetry": "B1u (∥ c)", "relative_intensity": 2, "raman_active": false, "kinetic_energy": "Ge 58%, Sn 36%"}, {"frequency_cm-1": 246, "symmetry": "B2u (∥ b)", "relative_intensity": 40, "raman_active": false, "kinetic_energy": "O 77%, Sn 23%"}, {"frequency_cm-1": 282, "symmetry": "B3u (∥ a)", "relative_intensity": 21, "raman_active": false, "kinetic_energy": "O 58%, Sn 37%"}, {"frequency_cm-1": 326, "symmetry": "B2u (∥ b)", "relative_intensity": 0, "raman_active": false, "kinetic_energy": "Ge 62%, Sn 29%"}, {"frequency_cm-1": 362, "symmetry": "B3u (∥ a)", "relative_intensity": 31, "raman_active": false, "kinetic_energy": "Ge 66%, O 24%"}, {"frequency_cm-1": 402, "symmetry": "B3g", "relative_intensity": null, "raman_active": true, "kinetic_energy": "O 100%", "motion": "stretches Ge–O"}, {"frequency_cm-1": 418, "symmetry": "B1u (∥ c)", "relative_intensity": 100, "raman_active": false, "kinetic_energy": "O 78%", "motion": "stretches Ge–O"}, {"frequency_cm-1": 423, "symmetry": "B1g", "relative_intensity": null, "raman_active": true, "kinetic_energy": "O 100%"}, {"frequency_cm-1": 541, "symmetry": "B2g", "relative_intensity": null, "raman_active": true, "kinetic_energy": "O 100%"}, {"frequency_cm-1": 581, "symmetry": "B2u (∥ b)", "relative_intensity": 55, "raman_active": false, "kinetic_energy": "O 90%", "motion": "stretches Ge–O"}, {"frequency_cm-1": 608, "symmetry": "B1u (∥ c)", "relative_intensity": 10, "raman_active": false, "kinetic_energy": "O 92%"}, {"frequency_cm-1": 655, "symmetry": "Ag", "relative_intensity": null, "raman_active": true, "kinetic_energy": "O 100%", "motion": "stretches Ge–O"}, {"frequency_cm-1": 658, "symmetry": "B3u (∥ a)", "relative_intensity": 59, "raman_active": false, "kinetic_energy": "O 93%", "motion": "stretches Ge–O"}, {"frequency_cm-1": 808, "symmetry": "Ag", "relative_intensity": null, "raman_active": true, "kinetic_energy": "O 100%", "motion": "stretches Ge–O"}]}, "structure": {"cell": {"a": 6.428, "b": 6.545, "c": 3.043}, "sites": [["Sn", "2a", 0, 0, 0], ["Ge", "2c", 0.5, 0, 0.5], ["O", "4h", 0.2084, 0, 0.5], ["O", "4i", 0, 0.3166, 0]], "relaxed_in": "r²SCAN", "starting_structure": "a calculated one from the Open Quantum Materials Database"}, "ground_state": {"method": "r²SCAN", "program": "dft", "energy_above_hull_meV_per_atom": 51, "magnetic_order": "none"}, "notes_on_the_results": {"notes": ["The Born charges, as means over directions and each element's atoms, are 4.26 for Sn, 4.29 for Ge and −2.14 for O."]}, "run_times": {"this_property": ["r²SCAN DFPT Γ-point phonons, permittivity and Born charges with their ground state (6 atoms, 216 k-points, 216-point k-mesh for the density and further k-points of its own for the field's response): 48 s on 4 vCPUs (Intel Xeon 6975P-C)."]}}